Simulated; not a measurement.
{"material": "amorphous Hf₇₂Si₂₈ oxide", "nominal_atomic_percent": {"Hf": 24.0, "O": 66.67, "Si": 9.33}, "how_its_cells_were_made": "The learned potential PET-MAD-S 1.6 cooled 6 melts of about 100 atoms (starting temperature 4200 to 4500 K) at 93 to 98 K/ps, with its pressure corrected to DFT's, to 45% of their starting temperature, and then to 300 K in a few ps. VASP, in r²SCAN+rVV10 without spin, then relaxed each glass's atoms and volume at 0 K. Springs kept the hot anions from pairing. So fast a quench leaves more disorder than a real glass has, and the composition may really crystallise or unmix.", "cells": 6, "density": {"method": "The volume that VASP's r²SCAN+rVV10 gave after the learned potential's quench.", "known_error": "It was 4% from the measured density (root mean square) in 45 oxide glasses and dense films.", "g_per_cm3": 7.38}, "thermal_conductivity": {"method": "Calculated by the harmonic theory of Allen and Feldman, in r²SCAN+rVV10 without spin, by our plane-wave PAW DFT code. That relaxed each cell's atoms again at its volume, to 0.003 eV/Å, and found its force constants by perturbation theory, at 500 eV and Γ. They were interpolated to 4×4×4 wavevectors, with the long-ranged forces of the Born charges. A mode's diffusivity sums its couplings to the others by the heat flux, and we gave that sum's delta function a Gaussian's standard deviation of 1.2 to 1.3 meV, which is four spacings of the lower half of the modes. The modes have Bose–Einstein statistics, and the structure is frozen at every temperature. Anharmonicity, the long free paths of sound waves, any electrons' heat and a film's interfaces are left out.", "known_error": "It usually reads low, and it failed its check on films. For about 55 bulk oxide glasses at room temperature, it gave a median 0.8 of the measured value, and 0.65 to 1.1 for eight in ten. About a quarter of those were measured as diffusivities, which we multiplied by our own heat capacities. For 19 oxide and nitride films the median was 0.8 too, but that range was 0.5 to 1.6, and it predicted the changes between one laboratory's films no better than assuming none. In–Zn and In–Ga–Zn oxides read 0.45 to 0.75, and no oxide of Hf or Zr could be checked. Other temperatures are nearly unchecked, and the cold values can be much lower still, as Si₃N₄'s was at 100 K.", "numerical_tests": "In tests on three to fourteen oxide cells each, other k-points, a higher cutoff or HSE06 moved the value at 300 K by under 2%. Twice the atoms moved Al₂O₃'s by 2%, and SiO₂'s by −1 ± 8%. VASP's force constants, with our own sum, agreed within 3% in two cells.", "at_300_k_w_per_m_k": 0.693, "its_standard_error_over_the_cells": 0.03, "by_cell_at_300_k_w_per_m_k": {"1": 0.733, "2": 0.684, "3": 0.766, "4": 0.605, "5": 0.633, "6": 0.735}, "thermal_diffusivity_at_300_k_mm2_per_s": 0.297, "by_temperature_w_per_m_k": {"100 K": 0.346, "150 K": 0.473, "200 K": 0.569, "250 K": 0.64, "300 K": 0.693, "400 K": 0.761, "500 K": 0.801, "600 K": 0.825}}, "minimum_thermal_conductivity": {"method": "Cahill and Pohl's formula, for comparison, with the speeds of sound from Voigt's averages of VASP's r²SCAN+rVV10 elastic constants. For those a learned potential proposed how the ions follow a strain.", "known_error": "For about 75 oxides and nitrides, the value at 300 K was a median 1.0 times the measured one, and 0.7 to 1.6 for eight in ten. Such cells' Young's moduli average about a fifth under the measured ones, so the speeds are probably a tenth low.", "longitudinal_and_transverse_speeds_km_per_s": [4.59, 2.43], "at_300_k_w_per_m_k": 0.88, "at_high_temperature_w_per_m_k": 0.97}, "thermodynamics": {"method": "Our harmonic sums over the same r²SCAN+rVV10 modes of our DFT code, at constant volume.", "known_error": "They weren't checked against measurements. They leave out anharmonicity, expansion, the glass transition and the configurational entropy.", "heat_capacity_j_per_g_k": {"100 K": 0.129, "150 K": 0.193, "200 K": 0.244, "250 K": 0.284, "300 K": 0.315, "400 K": 0.357, "500 K": 0.383, "600 K": 0.399}, "vibrational_entropy_at_300_k_j_per_k_and_mole_of_atoms": 18.6, "zero_point_energy_mev_per_atom": 77.9}, "vibrations": {"method": "Our sums over the same harmonic r²SCAN+rVV10 modes and Allen–Feldman diffusivities of our DFT code, with the cells pooled. A participation ratio is 1 where all atoms share a mode's energy equally.", "known_error": "They weren't checked against measurements. In four cells of various glasses, VASP's wavenumbers agreed within about 5 cm⁻¹ (root mean square). So small a cell describes the lowest band poorly, and overstates a localised mode's participation ratio.", "columns": ["per cent of the modes", "their mean diffusivity in mm²/s", "per cent of the conductivity at 300 K", "their mean participation ratio at Γ", "per cent of the infrared intensity at Γ, by the Born charges of every cell"], "by_wavenumber_per_cm": {"0 to 100": [9.0, 0.515, 21.8, 0.21, 0.5], "100 to 200": [17.3, 0.334, 26.2, 0.29, 3.8], "200 to 300": [14.3, 0.242, 14.6, 0.35, 11.5], "300 to 400": [12.8, 0.263, 12.8, 0.33, 15.6], "400 to 500": [12.0, 0.252, 10.0, 0.31, 15.5], "500 to 600": [11.4, 0.249, 7.8, 0.29, 14.9], "600 to 700": [6.6, 0.262, 3.9, 0.23, 7.1], "700 to 800": [5.0, 0.163, 1.5, 0.15, 6.2], "800 to 900": [4.0, 0.119, 0.7, 0.09, 7.5], "900 to 1000": [4.2, 0.118, 0.5, 0.09, 8.1], "1000 to 1100": [2.6, 0.173, 0.4, 0.06, 6.8], "1100 to 1200": [0.7, 0.097, 0.0, 0.04, 2.0], "1200 to 1300": [0.1, 0.073, 0.0, 0.02, 0.5]}}, "dielectric_response": {"method": "Perturbation theory in r²SCAN+rVV10 by our DFT code, on a shifted 2×2×2 mesh, with the ions' part from the harmonic modes at Γ. One soft mode can dominate that part in a cell, so these are medians over every cell.", "known_error": "These weren't themselves checked against measurements. In 356 oxide cells both constants were a median 2% above those of a method in VASP, whose static constant erred by about 25% against measured oxides. That one was 1.6 to 1.8 times too high for five of nine films with much La or Zr, and only 0.4 to 0.6 of the four highest measured constants, those of Nb₂O₅, SrTa₂O₆, LaLuO₃ and a bismuth borate.", "electronic_dielectric_constant": 3.75, "static_dielectric_constant": 13.7, "mean_born_charges_e": {"Hf": 4.84, "O": -2.24, "Si": 3.56}}, "run_times": ["r²SCAN+rVV10 relaxation, perturbation theory with a field and Allen–Feldman sums in our DFT code, 6 runs (99 to 102 atoms): 656 to 1,181 s each on 16 vCPUs (AMD EPYC)."]}